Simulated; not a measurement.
{"formula": "PbSnTeO6", "space_group": "P-31c", "property": "spin–orbit splittings at the band edges", "method": {"name": "r²SCAN with spin–orbit coupling", "program": "dft", "known_error": "In our tests on 11 semiconductors with no atom heavier than tellurium, r²SCAN's split-off energies were typically 5% under the measured ones (in Carrier and Wei, arXiv:cond-mat/0403409), while its gaps are usually too narrow, and its spin splittings have had only one test against measurement (Sakano et al., arXiv:1205.3005)."}, "notes": ["The bands, and so the gap, were made self-consistent with spin–orbit coupling, with no atom moved.", "The crystal has an inversion, which with time reversal keeps every level twofold, so no band's spins are split.", "Coordinates of k are in the reciprocal axes of the conventional cell.", "The remaining notes are on the crystal's structure and ground state.", "The gap in r²SCAN is typically 20 to 30% too narrow, by our tests.", "With spin–orbit coupling a gap in r²SCAN is usually too narrow, so it needn't be nearer the real one than the gap without."], "structure": {"cell": {"a": 5.348, "c": 10.741}, "sites": [["Pb", "2b", 0, 0, 0], ["Sn", "2c", "1/3", "2/3", 0.25], ["Te", "2d", "2/3", "1/3", 0.25], ["O", "12i", 0.0184, 0.3869, 0.6477]], "relaxed_in": "r²SCAN", "starting_structure": "a calculated one from the Alexandria database"}, "values": {"r²SCAN_gap_without_the_coupling_eV": 2.5, "r²SCAN_gap_with_the_coupling_eV": 2.39, "valence_top_at": "near k = (0.33, 0.33, 0.33)", "conduction_bottom_at": "Γ", "valence_spin_splitting_meV": 0, "valence_spin_splitting_coefficient_α_eV_Å": 0, "conduction_spin_splitting_meV": 0, "conduction_spin_splitting_coefficient_α_eV_Å": 0}, "ground_state": {"method": "r²SCAN", "program": "dft", "energy_above_hull_meV_per_atom": 0, "magnetic_order": "none"}, "notes_on_the_results": {"notes": ["Without the coupling, neither edge is a threefold level that lies clear of the other bands, so no split-off energy is given."]}, "run_times": {"this_property": ["r²SCAN+SOC single point with band energies (18 atoms, 48 k-points, with a search for the band edges over many further k-points): 15 s on 16 vCPUs (Intel Xeon)."]}}